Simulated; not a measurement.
{"formula": "Hg3Te2S", "space_group": "Cmc2_1", "property": "lattice thermal conductivity", "of": {"temperature_K": 300}, "method": {"name": "the phonons' Boltzmann equation with three-phonon, four-phonon and isotope scattering but none by electrons, and wave-like tunnelling between branches, on forces from r²SCAN+rVV10", "program": "The DFT code, phono3py 4.13 and FourPhonon 1.3, with our own scripts for the force constants", "known_error": "In our tests near 300 K, some in PBEsol, crystals that were too anharmonic for this method or had imaginary modes came out at 0.3 to 4 times the measured value."}, "notes": ["Te and S are ordered here on sites with like surroundings, over which a real sample may mix them at random. The conductivity is the ordered model's. Scattering by disorder is left out, so the disordered alloy's may be several times lower, above all where it mixes unlike masses.", "An element's sites are numbered in the order in which the structure lists them.", "The supercells' electrons are smeared by 0.2 eV, which weakens any anomaly that comes from the Fermi surface.", "Wavevectors q are in the reciprocal axes of the conventional cell.", "The values leave out spin–orbit coupling."], "caution": "Some of these results are doubtful; see the notes after them.", "structure": {"cell": {"a": 13.4, "b": 7.676, "c": 7.326}, "sites": [["Hg", "4a", 0, 0.1489, 0], ["Hg", "8b", 0.1555, 0.3214, 0.455], ["Te", "8b", 0.1626, 0.328, 0.8419], ["S", "4a", 0, 0.1563, 0.3481]], "relaxed_in": "r²SCAN+rVV10", "starting_structure": "a calculated one from the Alexandria database"}, "values": {"conductivity_W_per_m_K": null}, "ground_state": {"method": "r²SCAN+rVV10", "program": "dft", "energy_above_hull_meV_per_atom": 28, "magnetic_order": "none"}, "notes_on_the_results": {"notes": ["The conductivity isn't settled, since at 300 K the calculated widths of its phonons are on average 13.2% of their frequencies, and we trust this perturbation theory only up to 8%. Without four-phonon scattering, whose calculated rates are unsure once they are so high, the mean width would be 4.6%. The fitted force constants give no imaginary phonon.", "The solution itself came to 0.29 W/(m K), as a mean over directions. That and the figures below may be far off, and count as no values. In our tests, crystals that were too anharmonic mostly came out at 0.4 to 0.9 times their measured conductivities, but CuI at 4 times. The force constants were fitted to the forces in 118 randomly displaced supercells, without the long-range forces of Born charges, which need a gap.", "By direction, the solution came to 0.28 W/(m K) along a, 0.28 along b and 0.32 along c.", "In r²SCAN+rVV10 the crystal has no gap, or one of under 0.1 eV. Heat that electrons carry, which is most of a good metal's, is left out, and so is their scattering of phonons. In our test, InAs, InSb and black phosphorus, whose calculated gaps are under 0.1 eV, came within 13% of their measured conductivities. Cu, TiC and θ-TaN came within 15% of the lattice's part in published calculations that have that scattering, but W was 4 times as high. Al was about 2 to 3.5 times as high as published even without it. TiN, HfN, TaC and NbC, which were checked for their high values, were 4 to 9 times as high as published lattice parts.", "The heat capacity is 1.28 MJ/(m³ K). In displacements as large as classical thermal motion's, the cubic forces are 27% of the harmonic ones. The strongest bonds set that figure, which says little of a loosely held atom. Over all the modes, most of which carry little heat, the phonons' widths are on average 13.2% of their frequencies, and would be 4.6% without four-phonon scattering. Four-phonon collisions make 53% of the scattering of those that carry the heat.", "Half of the heat is carried by phonons below 52 cm⁻¹, and nine tenths below 75, in a spectrum that reaches 260 and whose widest gap runs from 140 to 226. Half is carried by free paths of over 3.6 nm, in modes that hold 1.9% of the heat capacity. Half is carried by phonons that are faster than 1.2 km/s, and half by those that live longer than 2.1 ps. These medians follow whichever modes still carry the heat, so more scattering can raise them.", "By frequency, in steps of 10 cm⁻¹ from zero, the shares of the heat are 14, 13, 6, 3, 10, 15, 18, 14 and 3%, with 3% above 90. By branch, counted from the lowest at each wavevector, the first 6 carry 13, 11, 2, 1, 1 and 1%, and the other 30 together 71%.", "These are the 8 modes with the largest shares of the heat on this mesh of 810 wavevectors, each with its number of equivalent wavevectors, its frequency, speed and lifetime, and their joint share: branch 1 at q = (0, 1/9, 0), ×2, 6 cm⁻¹, 1.1 km/s, 72 ps, 2.4%; branch 1 at q = (0, 0, 1/9), ×2, 5 cm⁻¹, 1.0 km/s, 48 ps, 1.4%; branch 2 at q = (1/5, 0, 0), ×2, 6 cm⁻¹, 1.2 km/s, 33 ps, 1.4%; branch 1 at q = (1/5, 1/9, 0), ×4, 8 cm⁻¹, 1.1 km/s, 24 ps, 1.4%; branch 1 at q = (1/5, 0, 0), ×2, 6 cm⁻¹, 1.1 km/s, 39 ps, 1.4%; branch 2 at q = (0, 1/9, 1/9), ×4, 10 cm⁻¹, 1.3 km/s, 16 ps, 1.3%; branch 1 at q = (1/5, 0, 1/9), ×4, 8 cm⁻¹, 1.1 km/s, 21 ps, 1.3%; branch 2 at q = (0, 1/9, 0), ×2, 6 cm⁻¹, 1.1 km/s, 38 ps, 1.2%. The modes nearest Γ also stand for the longer waves that the mesh misses, so their shares, and those of the lowest frequencies, depend on the mesh. The four-phonon rates are sampled at random, so the lifetime and share of a mode that is scattered mostly that way can be far off.", "It would be 164% higher without four-phonon scattering, the same with one isotope of each element, and the same by relaxation times, which treat every collision as resisting the flow. The rise without four-phonon scattering is more than those collisions' share suggests, partly since it rests on modes with little other scattering, which are sampled coarsely. Tunnelling between modes gives 38% of it, or 0.11 W/(m K), which is left out of the shares of the heat above. Our own correction for the longest sound waves, which phono3py's mesh samples poorly, gives 4% of the conductivity. In grains of 100 nm, whose walls scatter every phonon, it is 0.28 W/(m K), or 97% as much. That includes 0.11 W/(m K) of tunnelling, which was calculated again with the walls' scattering added to the modes' widths. Of the heat in those grains, tunnelling aside, half is carried below 54 cm⁻¹ and nine tenths below 76, and the lowest three branches carry 22%. With tunnelling, the conductivity within such a grain is 0.27 W/(m K) along a, 0.26 along b and 0.31 along c. Tunnelling isn't calculated again for the mean values without four-phonon scattering and with one isotope of each element, but is held at 0.11 W/(m K).", "By the fitted force constants, the lowest optical mode at Γ is 15 cm⁻¹, moving the atoms mostly along b, with 77% of its kinetic energy on Hg (72% on Hg2) and 23% on Te; and the lowest mode of the waves that double the cell, at q = (1/2, 1/2, 0), is 9 cm⁻¹, with 82% of its kinetic energy on Hg (59% on Hg2 and 23% on Hg1) and 18% on Te. Under 40 cm⁻¹ the fit can be off by tens of cm⁻¹, and can hide a weak instability. A mode can be low because its atoms are heavy, so these shares needn't show which atom is held most loosely.", "At 300 K its phonons are strongly damped. Heat then also shifts their frequencies, which is left out, and can change the value by a third or more.", "In its harmonic spectrum, by frozen waves, a mode at Γ or on the zone's boundary is too soft, beside the calculation's noise, to be sure of its frequency or that it's real.", "The remaining notes are on the crystal's structure and ground state.", "The ground state's bands, in r²SCAN+rVV10, touch or overlap only slightly, and that functional can close a real gap."]}, "run_times": {"this_property": ["Drawing of randomly displaced supercells: 1 s on 4 vCPUs (AMD EPYC).", "r²SCAN+rVV10 single point, 122 runs: from 23 s (36 atoms, 16 k-points) to 1.8 min (60 atoms, 36 k-points) on 16 vCPUs, summing to 1.9 h.", "phono3py and FourPhonon, phonon Boltzmann transport with three-phonon scattering and randomly sampled four-phonon processes, after a fit of force constants to given forces (12 atoms, 810 three-phonon q-points): 3.9 min on 16 vCPUs (Intel Xeon).", "Together these used 31 vCPU-hours."]}}